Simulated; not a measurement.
{"formula": "Eu5Cr2O12", "space_group": "C2/m", "property": "orbital make-up of the electronic states", "method": {"name": "r²SCAN, with Löwdin's projections of the states", "program": "our DFT code", "known_error": "In our tests on 61 crystals, our DFT code and VASP agreed within 0.05 eV on a centre and 1 point on a share nine times in ten, but another choice of orbitals often changes a share by 10 to 60% of itself, and typically moves a centre by 0.1 eV, or by 0.3 for an early metal's d and 0.7 for a metal's p."}, "notes": ["Our DFT code projects the states on free atoms' orbitals, made orthogonal by Löwdin's method, and our own script averages over energy, so counts and shares are approximate.", "A shell's centre is the mean energy of the middle 80% of its filled states, over all its element's atoms, and its marks are the means around their 10% and 90% points. Its count includes its share of the bonds, so a formally empty shell has one too.", "What a shell has below the lowest energy that is counted, as in the 2s bands of N, O and F, is left out, so its count can be short.", "Energies are from the Fermi level, and states are counted down to −12 eV. A shell may have gaps between its marks, so its centre is a mean and needn't be a level. Weight in a distant band can pull a mark far out, and the centre too.", "Densities of states are of both spins, and are converged to about 5%, except beside narrow peaks and in dips. Those at the Fermi level are averaged over about 0.1 eV, so beside a steep edge they take in its tail.", "The rest of the states lies in shells that aren't named, such as most elements' outer s, or in no orbital, as between the atoms. Most metals' empty p shells aren't projected on, so their neighbours' counts and shares take in part of that weight.", "The d shell of Eu is wide enough to take in part of the neighbours' states, so its weight in the filled states and at the Fermi level can be too high.", "These states are calculated without spin–orbit coupling, which would split Eu 4f.", "The remaining notes are on the crystal's structure and ground state.", "r²SCAN can make the volume of a compound of divalent Eu 5% too small. It also binds trivalent Eu too weakly, by about 0.6 eV for each Eu atom beyond its usual error, in our test against measurement.", "r²SCAN can give a metal moments that are too large, or that the real one lacks, and can choose the wrong order."], "caution": "The crystal's structure or ground state is in some doubt; see the notes after the results.", "values": {"filled_shells": {"Eu 5d": {"electrons_per_atom": 1.1, "centre_eV": -3.24, "lower_mark_eV": -5.0, "upper_mark_eV": -1.7}, "Eu 4f": {"electrons_per_atom": 6.2, "centre_eV": -1.1, "lower_mark_eV": -2.1, "upper_mark_eV": -0.5}, "Cr 3d": {"electrons_per_atom": 3.9, "centre_eV": -3.73, "lower_mark_eV": -5.5, "upper_mark_eV": -0.6}, "O 2p": {"electrons_per_atom": 4.8, "centre_eV": -2.94, "lower_mark_eV": -5.0, "upper_mark_eV": -1.4}}, "states_at_the_fermi_level_per_eV_per_atom": 0.27, "mean_states_per_eV_per_atom_in_ranges_from_the_fermi_level": {"−1.5 to 0 eV": 1.17, "−0.3 to 0 eV": 0.4, "0 to 0.3 eV": 0.42, "0 to 1.5 eV": 0.28}, "shares_at_the_fermi_level_percent": {"Eu 4f": 41, "Cr 3d": 29, "O 2p": 25, "Eu 5d": 2, "the rest": 2}, "states_at_the_fermi_level_per_eV_per_atom_of_its_element": {"Eu 5d": 0.025, "Eu 4f": 0.42, "Cr 3d": 0.75, "O 2p": 0.1}}, "structure": {"cell": {"a": 12.355, "b": 5.803, "c": 7.398, "beta": 107.33}, "sites": [["Eu", "2a", 0, 0, 0], ["Eu", "4i", 0.3102, 0, 0.1449], ["Eu", "4i", 0.311, 0, 0.6669], ["Cr", "4h", 0, 0.2403, 0.5], ["O", "4i", 0.0007, 0, 0.6691], ["O", "4i", 0.4998, 0, 0.6754], ["O", "8j", 0.1541, 0.2488, 0.0783], ["O", "8j", 0.1548, 0.261, 0.5763]], "relaxed_in": "r²SCAN", "starting_structure": "a guess, made by putting other elements into another crystal's structure, and relaxing or resizing it with learned potentials"}, "ground_state": {"method": "r²SCAN", "program": "our DFT code", "energy_above_hull_meV_per_atom": 36, "magnetic_order": "ferromagnetic"}, "notes_on_the_results": {"notes": ["Within 1.5 eV of the Fermi level the density of states, per eV and atom and averaged over about 0.1 eV, is highest (1.98) at the lower end of that range. Unaveraged, it is under 0.002, as in a gap or a very light band, from about +0.83 to +1.58 eV.", "The remaining notes are on the crystal's structure and ground state.", "Its Eu has a moment of about 6 μB, which marks it as trivalent, or nearly so. The real trivalent ion has no moment in its ground state, since its orbital moment, which is left out here, cancels its spin. r²SCAN also puts its one empty majority-spin 4f level at or just above the Fermi level, which closes any real gap or makes it far too narrow.", "r²SCAN puts europium's filled 4f states too high, which often closes a gap, and then makes its magnetic order unreliable. In that functional the crystal's electrons nearly fill whole bands, so the real one may well be a semiconductor."]}, "run_times": {"this_property": ["Our DFT code, r²SCAN single point with density of states (19 atoms, 245 k-points, 1,690-point k-mesh for the density of states, spin-polarised): 9.8 min on 16 vCPUs (Intel Xeon)."]}}